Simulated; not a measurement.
{"formula": "Li4(BH4)(NH2)3", "space_group": "I2_13", "property": "relaxed structure and formation energy", "method": {"name": "r²SCAN", "program": "dft", "known_error": "On compounds other than oxides and halides in our tests, it missed measured formation enthalpies by 0.06 eV per atom and volumes by 1.6% on average. Its competing phases and elements may have used any of our builds. Put on one zero, their energies agreed within 0.13 meV per atom in nine of ten, but about one magnetic run in fifty ended in another state."}, "notes": ["A learned potential took the relaxation's first steps, and DFT finished it. No distortion of lower symmetry was looked for, except any that an order of spins or orbitals brings, so the crystal may be unstable against one.", "The hull is built from a list of measured and predicted phases of these elements, in the same method. Most of those were relaxed by a learned potential and then loosely by DFT, which in a few left the potential's cell as it was.", "The formation energy leaves out zero-point energy, which matters with so much hydrogen, and in our tests those of compounds rich in N–H bonds lay 0.06 to 0.19 eV per atom below their measured enthalpies.", "A label such as Li1 counts that element's sites, in the structure's order.", "The formation energy is relative to bcc Li, α-rhombohedral B, N₂ molecules and H₂ molecules.", "Our list of phases has no other structure of this formula, so none was compared.", "The gap in r²SCAN is typically 20 to 30% too narrow, by our tests."], "caution": "Some of these results are doubtful; see the notes after them.", "structure": {"cell": {"a": 10.472}, "sites": [["Li", "8a", 0.267, 0.267, 0.267], ["Li", "12b", 0.7304, 0, 0.25], ["Li", "12b", 0.9676, 0, 0.25], ["B", "8a", 0.1385, 0.1385, 0.1385], ["N", "24c", 0.1104, 0.3675, 0.8475], ["H", "8a", 0.0713, 0.0713, 0.0713], ["H", "24c", 0.0547, 0.4468, 0.8568], ["H", "24c", 0.0721, 0.3346, 0.3689], ["H", "24c", 0.1056, 0.1324, 0.2501]], "relaxed_in": "r²SCAN", "before_relaxation": {"source": "a measured one from the Crystallography Open Database", "space_group": "I2_13", "cell": {"a": 10.674}, "sites": [["Li", "8a", 0.2722, 0.2722, 0.2722], ["Li", "12b", 0.7378, 0, 0.25], ["Li", "12b", 0.9572, 0, 0.25], ["B", "8a", 0.1354, 0.1354, 0.1354], ["N", "24c", 0.11, 0.3668, 0.8441], ["H", "8a", 0.0721, 0.0721, 0.0721], ["H", "24c", 0.0533, 0.4394, 0.8467], ["H", "24c", 0.0773, 0.3328, 0.3768], ["H", "24c", 0.0969, 0.1361, 0.248]]}}, "values": {"formation_energy_eV_per_atom": -0.508, "energy_above_hull_meV_per_atom": 5, "cohesive_energy_eV_per_atom": 3.3, "band_gap_eV": 4.25, "gap_is_direct": false, "least_direct_gap_eV": 4.31, "density_g_per_cm3": 1.05, "volume_Å3_per_atom": 7.97, "magnetic_order": "none", "dimensions_of_bonding": 3, "is_polar": false, "nearest_neighbours_Å": {"N–H": 1.02, "B–H": 1.22, "Li–H": 2.0, "Li–N": 2.05}, "neighbours": {"Li1": "3 N at 2.05 Å and 3 H at 2.21 Å", "Li2": "4 N (2 at 2.09 and 2 at 2.13 Å) [LiN₄ tetrahedron, angles 106 to 115°]", "Li3": "6 H (2 at 2.00, 2 at 2.17 and 2 at 2.29 Å) and 2 N at 2.11 Å (N–Li–N 107°)", "B": "4 H at 1.22 Å", "N": "2 H at 1.02 Å (103° apart) and 4 Li at 2.05 to 2.13 Å", "H1": "1 B at 1.22 Å and 3 Li at 2.29 Å", "H2": "1 N at 1.02 Å, facing 1 N at 2.93 Å (N–H···N 173°, beyond van der Waals contact)", "H3": "1 N at 1.02 Å", "H4": "1 B at 1.22 Å and 2 Li at 2.00 and 2.21 Å"}, "shortest_distances_of_other_pairs_Å": {"Li–B": 2.33, "Li–Li": 2.45}, "lowest_mixture_of_other_formulas": [{"formula": "LiNH2", "space_group": "I-4", "share_of_atoms": 0.444, "formation_energy_eV_per_atom": -0.563, "structure_is_from": "the Materials Project"}, {"formula": "Li(NH3)BH4", "space_group": "Pnma", "share_of_atoms": 0.37, "formation_energy_eV_per_atom": -0.386, "structure_is_from": "the Materials Project"}, {"formula": "LiH", "space_group": "Fm-3m", "share_of_atoms": 0.148, "formation_energy_eV_per_atom": -0.468, "structure_is_from": "the Materials Project"}, {"formula": "BN", "space_group": "P6_3/mmc", "share_of_atoms": 0.037, "formation_energy_eV_per_atom": -1.379, "structure_is_from": "the Materials Project"}], "energy_above_that_mixture_meV_per_atom": 5}, "measured": ["Measured at an unlisted temperature: a = 10.674 Å (Chater et al., Chemical Communications, 2006; COD 7101190). The relaxed volume is 5.6% smaller. In the measured cell, the relaxed fractional coordinates put every atom within 0.14 Å of its measured place. One Li atom's nearest B in the measured crystal lies at 2.53 Å, and in the relaxed one those two lie 2.33 Å apart. One Li atom's nearest Li in the measured crystal lies at 2.34 Å, and in the relaxed one those two lie 2.48 Å apart. Either the calculation or the measurement may be at fault, since published coordinates are often much less sure than the cell.", "The measured activation energy for migration of its Li atoms is 0.26 eV, an activation energy of conduction (quoted by Mohtadi, Molecules, 2020).", "Measured: volume 8.42 Å³/atom (293 K, diffraction).", "Measured: volume 8.44 Å³/atom (293 K, diffraction)."], "notes_on_the_results": {"notes": ["Its volume ends 6% smaller than in the measured structure from which it began, which is beyond the usual error.", "Through its 3 N, Li1 shares edges with 3 Li, and corners with 3 Li (Li–N–Li 113°). Through its 4 N, Li2 shares edges with 3 Li, and corners with 6 Li (Li–N–Li 115 to 172°). Through its 2 N, Li3 shares an edge with 1 Li, and corners with 4 Li (Li–N–Li 113 to 172°). That count leaves out B.", "The relaxed crystal is itself among the listed phases, one from the Materials Project, and the Materials Project or the COD lists a sample in its space group.", "No moments survive from a start with parallel spins.", "The band gap is indirect, from H to Γ. The least direct gap lies at Γ."]}, "run_times": {"relaxation_and_ground_state": ["The learned potential PET-MAD, first guess at the structure, which DFT may not use (72 atoms): 18 s on 4 vCPUs (AMD EPYC).", "r²SCAN single point (72 atoms, 3×3×3 k-mesh, spin-polarised): 39 s on 4 vCPUs (Intel Xeon).", "r²SCAN single point (72 atoms, 4×4×4 k-mesh): 9 s on 16 vCPUs (Intel Xeon).", "r²SCAN relaxation (72 atoms, 3×3×3 k-mesh, 5 steps): 17 s on 16 vCPUs (Intel Xeon).", "r²SCAN single point with band energies, 2 runs (72 atoms, 3×3×3 k-mesh): 12 s (bands at 14 k-points) and 18 s (bands at 25 k-points) on 16 vCPUs (AMD EPYC).", "Together these used 19 vCPU-minutes."]}}